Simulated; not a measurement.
{"formula": "CePtZn", "space_group": "Pnma", "property": "orbital make-up of the electronic states", "method": {"name": "r²SCAN, with Löwdin's projections of the states", "program": "our DFT code", "known_error": "In our tests on 61 crystals, our DFT code and VASP agreed within 0.05 eV on a centre and 1 point on a share nine times in ten, but another choice of orbitals often changes a share by 10 to 60% of itself, and typically moves a centre by 0.1 eV, or by 0.3 for an early metal's d and 0.7 for a metal's p."}, "notes": ["Our DFT code projects the states on free atoms' orbitals, made orthogonal by Löwdin's method, and our own script averages over energy, so counts and shares are approximate.", "A shell's centre is the mean energy of the middle 80% of its filled states, over all its element's atoms, and its marks are the means around their 10% and 90% points. Its count includes its share of the bonds, so a formally empty shell has one too.", "In our tests against measurement (in arXiv:1505.05245 and arXiv:2007.11150), r²SCAN put the d states of Zn and Cd 1.6 to 3.2 eV too high.", "Energies are from the Fermi level, and states are counted down to −12 eV, or −17 for Ce 5d and Zn 3d. A shell may have gaps between its marks, so its centre is a mean and needn't be a level. Weight in a distant band can pull a mark far out, and the centre too.", "Densities of states are of both spins, and are converged to about 5%, except beside narrow peaks and in dips. Those at the Fermi level are averaged over about 0.1 eV, so beside a steep edge they take in its tail.", "The rest of the states lies in shells that aren't named, such as most elements' outer s, or in no orbital, as between the atoms. Most metals' empty p shells aren't projected on, so their neighbours' counts and shares take in part of that weight.", "The d shell of Ce is wide enough to take in part of the neighbours' states, so its weight in the filled states and at the Fermi level can be too high.", "These states are calculated without spin–orbit coupling, which would split Ce 4f and Pt 5d.", "The remaining notes are on the crystal's structure and ground state.", "r²SCAN leaves the 4f electron of trivalent Ce at the Fermi level, which can make an insulator a metal. A partly filled 4f shell has several states in r²SCAN, and a calculation can end in one that is up to 0.1 eV per atom above the lowest.", "r²SCAN can give a metal moments that are too large, or that the real one lacks, and can choose the wrong order."], "caution": "The crystal's structure or ground state is in some doubt; see the notes after the results.", "structure": {"cell": {"a": 7.047, "b": 4.337, "c": 8.084}, "sites": [["Ce", "4c", 0.0327, 0.25, 0.1934], ["Pt", "4c", 0.2642, 0.25, 0.8889], ["Zn", "4c", 0.1477, 0.25, 0.5675]], "relaxed_in": "r²SCAN", "starting_structure": "a calculated one from the Materials Project"}, "values": {"filled_shells": {"Ce 5d": {"electrons_per_atom": 2.4, "centre_eV": -2.67, "lower_mark_eV": -5.6, "upper_mark_eV": -0.2}, "Ce 4f": {"electrons_per_atom": 1.2, "centre_eV": -0.3, "lower_mark_eV": -2.4, "upper_mark_eV": 0.0}, "Pt 5d": {"electrons_per_atom": 9.0, "centre_eV": -3.49, "lower_mark_eV": -4.7, "upper_mark_eV": -2.6}, "Zn 3d": {"electrons_per_atom": 9.9, "centre_eV": -7.26, "lower_mark_eV": -7.4, "upper_mark_eV": -7.0}}, "states_at_the_fermi_level_per_eV_per_atom": 1.42, "mean_states_per_eV_per_atom_in_ranges_from_the_fermi_level": {"−1.5 to 0 eV": 0.63, "−0.3 to 0 eV": 1.61, "0 to 0.3 eV": 0.8, "0 to 1.5 eV": 1.57}, "shares_at_the_fermi_level_percent": {"Ce 4f": 60, "Ce 5d": 22, "Pt 5d": 3, "the rest": 14}, "states_at_the_fermi_level_per_eV_per_atom_of_its_element": {"Ce 5d": 0.96, "Ce 4f": 2.56, "Pt 5d": 0.14, "Zn 3d": 0.01}}, "ground_state": {"method": "r²SCAN", "program": "our DFT code", "energy_above_hull_meV_per_atom": 0, "magnetic_order": "ferromagnetic", "kind_of_order_is_decided_in_this_method": false}, "notes_on_the_results": {"notes": ["Within 1.5 eV of the Fermi level the density of states, per eV and atom and averaged over about 0.1 eV, is highest (4.97) at the upper end of that range. Within 1.5 eV of the Fermi level it is lowest (0.27) at −0.90 eV.", "The remaining notes are on the crystal's structure and ground state.", "Learned potentials relaxed some other structures of this formula and put them higher, and DFT didn't calculate them, so one may still be lower.", "The magnetic order is undecided, since the lowest states are too close to rank with confidence."]}, "run_times": {"this_property": ["Our DFT code, r²SCAN single point with density of states (12 atoms, 200 k-points, 1,200-point k-mesh for the density of states, spin-polarised): 2.9 min on 16 vCPUs (AMD EPYC)."]}}